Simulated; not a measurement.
{"formula": "YCu4In", "space_group": "F-43m", "property": "Seebeck coefficient against doping and temperature", "of": {"carriers": "electrons"}, "method": {"name": "Boltzmann equation at a constant relaxation time, on HSE06's bands with spin–orbit coupling, as our own script fitted them to its levels and r²SCAN's", "program": "The DFT code and BoltzTraP2 26.3.1", "known_error": "In our tests on five undoped semimetals at 300 K, it had the wrong sign in two, and missed the measured coefficients by 8 to 79 μV/K, while it gave another, Fe₂VAl, a false gap of about 1 eV. In later tests with the DFT code on ScAs and WSi₂, whose bands overlap by over 1 eV, it had the right signs, and missed their small coefficients by up to 7 μV/K. Our only test on a doped crystal whose bands overlap by over 0.1 eV in r²SCAN was Cu₃SbSe₄, which is really a semiconductor, and there it missed measured coefficients by up to 370 μV/K."}, "notes": ["BoltzTraP2 interpolated the bands from 603 k-points that symmetry leaves distinct, and misses further points near the edges by about 1 meV.", "Each mass is that of one parabolic band with as many electrons and the same conductivity or Seebeck coefficient. Those are of the electrons alone, and count the undoped crystal's own among them.", "While one sign of carrier conducts, the coefficient depends on how the relaxation time changes with energy, and not on its length. The second set of values has scattering in proportion to the density of states, which in doped crystals missed measurements by more, nearly always falling short, and sometimes had the wrong sign. Among undoped semimetals it had the measured sign in CoSi, NbP, NbAs, TaAs and ScAs, but on r²SCAN's bands not in Fe₂VAl.", "Doping only moves the Fermi level in the static crystal's bands, which is crude at 10²¹ per cm³. Phonon drag and polarons are left out, and whether the crystal can be so doped or so heated isn't calculated."], "caution": "Some of these results are doubtful; see the notes after them.", "structure": {"cell": {"a": 7.178}, "sites": [["Y", "4a", 0, 0, 0], ["Cu", "16e", 0.6246, 0.6246, 0.6246], ["In", "4c", 0.25, 0.25, 0.25]], "relaxed_in": "r²SCAN", "starting_structure": "a calculated one from the Materials Project"}, "values": {"net_doping_per_cm3": [1e+18, 1e+19, 1e+20, 1e+21], "seebeck_coefficient_microvolt_per_K": {"300 K": [6, -5, -40, null], "600 K": [11, 2, -55, null], "900 K": [18, 12, -40, null]}, "seebeck_coefficient_with_scattering_by_density_of_states_microvolt_per_K": {"300 K": [-91, -85, -20, null], "600 K": [-77, -74, -42, null], "900 K": [-68, -67, -49, null]}, "conductivity_over_relaxation_time_1e18_per_ohm_m_s": {"300 K": [9.8, 9.9, 20, null], "600 K": [16, 16, 22, null], "900 K": [25, 25, 28, null]}, "undoped_seebeck_coefficient_microvolt_per_K": {"300 K": 7, "600 K": 12, "900 K": 18}, "undoped_seebeck_coefficient_with_scattering_by_density_of_states_microvolt_per_K": {"300 K": -92, "600 K": -78, "900 K": -68}, "undoped_conductivity_over_relaxation_time_1e18_per_ohm_m_s": {"300 K": 9.8, "600 K": 16, "900 K": 25}, "undoped_carriers_of_each_sign_per_cm3": {"300 K": 3.2e+19, "600 K": 5.7e+19, "900 K": 9.7e+19}, "fermi_level_above_the_conduction_band_bottom_eV": {"300 K": [0.12, 0.13, 0.25, null], "600 K": [0.16, 0.17, 0.25, null], "900 K": [0.21, 0.21, 0.27, null]}, "conductivity_mass_in_electron_masses": {"300 K": [0.12, 0.13, 0.14, null], "600 K": [0.14, 0.14, 0.15, null], "900 K": [0.15, 0.15, 0.16, null]}, "seebeck_mass_in_electron_masses": {"300 K": [0.29, 0.29, 0.3, null], "600 K": [0.3, 0.3, 0.31, null], "900 K": [0.32, 0.32, 0.33, null]}, "highest_power_factor_over_relaxation_time_1e10_W_per_m_K2_s": {"300 K": 3.3, "600 K": 14, "900 K": 36}, "doping_at_that_power_factor_per_cm3": {"300 K": 9e+19, "600 K": 6e+20, "900 K": 7e+20}, "seebeck_coefficient_at_that_power_factor_microvolt_per_K": {"300 K": -43, "600 K": -43, "900 K": -68}, "overlap_of_these_bands_eV": 0.12}, "ground_state": {"method": "r²SCAN", "program": "dft", "energy_above_hull_meV_per_atom": 0, "magnetic_order": "none"}, "notes_on_the_results": {"notes": ["The bands are r²SCAN's, corrected by a fit to HSE06's own levels at 50 k-points. Near the edges the fit misses a point that is left out of it by about 10 meV, on average.", "The bands have an overlap of 0.12 eV, against an overlap of 0.18 eV in r²SCAN with spin–orbit coupling. A narrow gap or an overlap can change much with the method, and these results with it.", "Within 0.3 eV of their bottom, the conduction bands have minima at X (3 valleys). Valleys with a barrier of under 15 meV between them count as one.", "If the real crystal has a gap, even HSE06 may leave it too narrow or closed, since the structure was relaxed without one, which can move the bonds that set it.", "The undoped crystal's own electrons and holes change the coefficient by 10 μV/K or more up to 10¹⁹ per cm³ at 300 K, up to 10²⁰ at 600 K and up to 10²⁰ at 900 K, and the second set's often at heavier doping and lower temperature too. Those values, of which some even have their sign reversed, hang on the overlap, and on giving electrons and holes the same relaxation time.", "The undoped values hang on the overlap, and the coefficient above all on the assumption that electrons and holes have the same relaxation time. At 300, 600 and 900 K the two sets disagree even in its sign, so the bands alone don't settle it.", "A null Seebeck coefficient at one doping is where the Fermi level would lie over 0.5 eV beyond the overlap, which wasn't calculated.", "The highest power factor is sought among the dopings of 10¹⁷ to 10²¹ per cm³ that give the coefficient the carriers' own sign, and leave the Fermi level within 0.5 eV of the overlap. At 600 and 900 K it is still rising at one of those limits. At 300, 600 and 900 K its coefficient is under 100 μV/K in size, so the carriers' own conduction of heat would leave a poor thermoelectric.", "The remaining notes are on the crystal's structure and ground state.", "The ground state's bands, in r²SCAN, touch or overlap only slightly, and that functional can close a real gap."]}, "run_times": {"this_property": ["r²SCAN+SOC single point with band energies, 4 runs (6 atoms, 8×8×8 k-mesh): from 19 s (bands at 8 k-points) to 44 s (bands at 22 k-points) on 4 vCPUs (AMD EPYC), summing to 2.0 min.", "r²SCAN+SOC single point with band energies, 6 runs (6 atoms, 8×8×8 k-mesh): from 13 s (bands at 101 k-points) to 23 s (bands at 135 k-points) on 16 vCPUs (AMD EPYC), summing to 1.9 min.", "Gaussian-process model of a hybrid's correction to the bands, 4 runs: 2 to 3 s each on 4 vCPUs (Intel Xeon), summing to 9 s.", "HSE06+SOC single point with band energies, 3 runs (6 atoms, 4×4×4 k-mesh, light settings): from 3.4 min (bands at 12 k-points) to 5.3 min (bands at 18 k-points) on 16 vCPUs (AMD EPYC), summing to 14 min.", "BoltzTraP2, band interpolation and Boltzmann transport (6 atoms, 10 bands, 603 irreducible k-points): 28 s on 4 vCPUs (Intel Xeon).", "BoltzTraP2, band interpolation and search for valleys (6 atoms, 10 bands, 603 irreducible k-points): 28 s on 4 vCPUs (Intel Xeon).", "Together these used 4.3 vCPU-hours."]}}